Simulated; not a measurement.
{"formula": "Rb2Pu2ZrTe6", "space_group": "C2/m", "property": "band gap", "method": {"name": "HSE06, without phonons or spin–orbit coupling", "program": "dft", "known_error": "We have no test on such magnets, and in our tests on four magnetic dioxides of actinides HSE06 missed the measured gap by 0.3 eV on average."}, "notes": ["Whether the gap is direct is judged in the zone of the magnetic cell, which is twice as large as the crystal's primitive cell and folds its bands.", "Spin–orbit coupling, which is left out, splits a partly filled f shell, and may change this gap markedly.", "The remaining notes are on the crystal's structure and ground state.", "A partly filled 5f shell has several states in r²SCAN, and a calculation can end in one that is up to 0.1 eV per atom above the lowest, with another gap and another ranking of the magnetic orders.", "r²SCAN+rVV10 can choose the wrong magnetic order, or give one to a crystal that really has none."], "caution": "The crystal's structure or ground state is in some doubt; see the notes after the results.", "structure": {"cell": {"a": 7.712, "b": 13.152, "c": 8.944, "beta": 107.36}, "sites": [["Rb", "4g", 0, 0.1726, 0], ["Pu", "4h", 0, 0.3321, 0.5], ["Zr", "2c", 0, 0, 0.5], ["Te", "4i", 0.2457, 0, 0.3025], ["Te", "8j", 0.2287, 0.1554, 0.7003]], "relaxed_in": "r²SCAN+rVV10", "starting_structure": "a calculated one from the Alexandria database"}, "values": {"band_gap_eV": 1.34, "gap_type": "indirect", "least_direct_gap_eV": 1.47, "band_gap_with_spin_orbit_eV": null}, "ground_state": {"method": "r²SCAN+rVV10", "program": "dft", "energy_above_hull_meV_per_atom": 30, "band_gap_eV": 0.6, "band_gap_with_spin_orbit_eV": 0.54, "magnetic_order": "antiferromagnetic"}, "notes_on_the_results": {"notes": ["HSE06 with spin–orbit coupling isn't set up here for magnets. The change that the coupling makes in r²SCAN+rVV10 would leave a gap of 1.28 eV, but what it does to this partly filled shell there needn't hold in HSE06.", "The remaining notes are on the crystal's structure and ground state.", "The ground state's moments on plutonium are the spins alone, without the orbital moments that spin–orbit coupling brings. The real moments on plutonium, and their order, may be quite different, or they may vanish.", "In its magnetic order, a distortion strains the crystal by up to 0.4%, which is averaged out in the structure that is given.", "The ground state's band edges weren't searched for again with spin–orbit coupling, so its gap with that may be too wide."]}, "run_times": {"this_property": ["HSE06 single point with band energies, 2 runs (22 atoms, 8 k-points, bands at 5 k-points, spin-polarised): 91 min to 1.9 h each on 32 vCPUs (Intel Xeon).", "PBEsol+U single point, 2 runs (22 atoms, 4 k-points, spin-polarised): 38 s to 9.8 min each on 4 vCPUs (Intel Xeon).", "PBEsol+U search for the lowest filling of the orbitals (22 atoms, 4 k-points, spin-polarised, light settings): 12 min on 4 vCPUs (Intel Xeon).", "Together these used 111 vCPU-hours."]}}